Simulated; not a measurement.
{"formula": "Cs3Sc2Cl9", "space_group": "R-3c", "property": "relaxed structure and formation energy", "method": {"name": "r²SCAN+rVV10", "program": "dft", "known_error": "On compounds with a large volume per atom in our tests, it missed measured formation enthalpies by 0.06 eV per atom and volumes by 1.7% on average. Its competing phases and elements may have used one too. Put on one zero, their energies agreed within 0.13 meV per atom in nine of ten, but about one magnetic run in fifty ended in another state."}, "notes": ["A learned potential took the relaxation's first steps, and DFT finished it. No distortion of lower symmetry was looked for, except any that an order of spins or orbitals brings, so the crystal may be unstable against one.", "The hull is built from a list of measured and predicted phases of these elements, in the same method. Most of those were relaxed by a learned potential and then loosely by DFT, which in a few left the potential's cell as it was.", "In our tests the cohesive energies of 22 transition metals missed by 0.4 eV per atom on average, and a compound carries its elements' errors in proportion.", "A label such as Cl1 counts that element's sites, in the structure's order.", "The formation energy is relative to bcc Cs, hcp Sc (ferromagnetic in r²SCAN+rVV10, unlike the real metal; the moments lower that metal by about 40 meV per Sc atom) and Cl₂ molecules.", "Our list of phases has no other structure of this formula, so none was compared.", "The gap of a halide in r²SCAN+rVV10 is typically 25 to 35% too narrow, by our tests."], "structure": {"cell": {"a": 12.598, "c": 17.848}, "sites": [["Cs", "18e", 0.339, 0, 0.25], ["Sc", "12c", 0, 0, 0.1518], ["Cl", "18e", 0.847, 0, 0.25], ["Cl", "36f", 0.0035, 0.1694, 0.4118]], "relaxed_in": "r²SCAN+rVV10", "before_relaxation": {"source": "a measured one from the Crystallography Open Database", "space_group": "R-3c", "cell": {"a": 12.704, "c": 18.109}, "sites": [["Cs", "18e", 0.34, 0, 0.25], ["Sc", "12c", 0, 0, 0.151], ["Cl", "18e", 0.848, 0, 0.25], ["Cl", "36f", 0.0037, 0.1713, 0.4093]]}}, "values": {"formation_energy_eV_per_atom": -2.547, "energy_above_hull_meV_per_atom": 0, "cohesive_energy_eV_per_atom": 4.16, "band_gap_eV": 4.31, "gap_is_direct": true, "least_direct_gap_eV": 4.31, "density_g_per_cm3": 3.28, "volume_Å3_per_atom": 29.2, "magnetic_order": "none", "dimensions_of_bonding": 3, "is_polar": false, "nearest_neighbours_Å": {"Sc–Cl": 2.4, "Cs–Cl": 3.6}, "neighbours": {"Cs": "12 Cl at 3.60 to 3.72 Å [CsCl₁₂ anticuboctahedron]", "Sc": "6 Cl (3 at 2.40 and 3 at 2.60 Å) [ScCl₆ octahedron, angles 80 to 99°]", "Cl1": "2 Sc at 2.60 Å (85° apart) and 4 Cs (2 at 3.70 and 2 at 3.72 Å)", "Cl2": "1 Sc at 2.40 Å and 4 Cs (2 at 3.60, 1 at 3.61 and 1 at 3.69 Å)"}, "shortest_distances_of_other_pairs_Å": {"Sc–Sc": 3.5}, "lowest_mixture_of_other_formulas": [{"formula": "Cs3ScCl6", "space_group": "C2/c", "share_of_atoms": 0.571, "formation_energy_eV_per_atom": -2.495, "structure_is_from": "the Materials Project"}, {"formula": "CsSc2Cl7", "space_group": "P2_1/m", "share_of_atoms": 0.429, "formation_energy_eV_per_atom": -2.508, "structure_is_from": "OQMD"}], "energy_above_that_mixture_meV_per_atom": -47}, "measured": ["Measured at an unlisted temperature: a = 12.704 Å and c = 18.109 Å (Meyer and Schönemund, Materials Research Bulletin 15, 89, 1980; COD 1524924). The relaxed volume is 3.1% smaller. In the measured cell, the relaxed fractional coordinates put every atom within 0.06 Å of its measured place.", "Measured: volume 30.13 Å³/atom (diffraction).", "Measured: volume 30.19 Å³/atom (diffraction)."], "notes_on_the_results": {"notes": ["Through its 6 Cl, Sc shares a face with 1 Sc. That count leaves out Cs.", "The relaxed crystal is itself among the listed phases, one from the Materials Project, and the Materials Project or the COD lists a sample in its space group.", "No moments survive from a start with parallel spins.", "The band gap is direct, at Γ."]}, "run_times": {"relaxation_and_ground_state": ["r²SCAN+rVV10 single point, 2 runs (28 atoms): 14 s (54 k-points) and 17 s (3×3×3 k-mesh, spin-polarised) on 16 vCPUs (AMD EPYC).", "r²SCAN+rVV10 relaxation (28 atoms, 3×3×3 k-mesh, 5 steps): 16 s on 16 vCPUs (AMD EPYC).", "r²SCAN+rVV10 single point with band energies, 2 runs (28 atoms, 3×3×3 k-mesh): 10 s (bands at 3 k-points) and 13 s (bands at 24 k-points) on 16 vCPUs (AMD EPYC).", "Together these used 19 vCPU-minutes."]}}